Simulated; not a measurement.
{"step": "Si–O + H₂ → Si–H + H–O", "site": "one of the stack's own Si–O bonds", "place": "0.4 Å into the amorphous Al₂O₃ from interface 1, amorphous Al₂O₃ under amorphous SiO₂", "stack": "amorphous Al₂O₃ on amorphous SiO₂", "series": ["the reactions of one bond (at Si149–O64, one of the stack's own Si–O bonds) in a stack of amorphous Al₂O₃ on amorphous SiO₂, by the reagent", "the step X–Y + H₂ → X–H + H–Y (X and Y are the bond's own atoms), at the bonds of one interface in a stack of amorphous Al₂O₃ on amorphous SiO₂, at interface 1, amorphous Al₂O₃ under amorphous SiO₂"], "model": "The clean cell has 235 atoms and is 11.0 × 11.0 Å in the plane. It repeats 11 Å of amorphous Al₂O₃ and 13 Å of amorphous SiO₂, with no vacuum. The periodic stack has 11 Å of amorphous Al₂O₃ and 13 Å of amorphous SiO₂, with two abrupt interfaces and no hydrogen. Both glasses were melted and quenched together, with walls to keep their cations from mixing, on the learned potential NEP89, and then annealed on the learned potential PET-MAD, while a restraint kept the layers from polarising along the normal. This one was chosen from 8 that r²SCAN relaxed, by their energies, gaps, built-in fields and odd coordinations. r²SCAN aged it by keeping whichever of 140 local disturbances lowered it, and relaxed its atoms and its period at a fixed area. It is one model of many possible local structures.", "method": "Plane-wave PAW DFT in our DFT code, with waves that fade out about a cutoff of 510 eV and end at 561, the one k-point (¼, ¼, ¼) and 0.01 eV of Gaussian smearing. A model of springs sketched routes for this step, with its possible partners and the sides from which they meet. A learned potential followed those, and proposed 2 routes. The meta-GGA r²SCAN took a single point at each one's top, and relaxed the ends of the lowest 1, with all atoms free in a fixed lattice. It ran a climbing-image nudged elastic band of five inner images on 1 of them. The screened hybrid HSE06 then relaxed that route's ends and band again. The values in the double range-separated hybrid HISS are single points on HSE06's structures. The values in r²SCAN+rVV10 and the GGA RPBE are single points on r²SCAN's structures. The periodic images of each stage's fitted dipole are removed by this study's own model of layered dielectrics. Every functional's start, top and end were solved with a search for lower electronic states. This is one step at one site of one model, and another mechanism can be lower. The energies have no vibrations, tunnelling or temperature.", "known_errors": "Against 10 measured activation energies of H₂'s reaction with dangling bonds and of the H's loss, with zero-point terms, HSE06 was 0.35 eV off on average (16% of their size). That missed our marks, but beat predicting no change between like cases. The others' mean misses were: HISS 0.36 eV (17%), r²SCAN 0.39 eV (18%). At the Si and Ge of a channel, its barriers counted from H₂ in the gas were on average 0.33 eV too low (21%), and its energies to free an H atom 0.48 eV too high (18%). Some of the measured barriers count from H₂ dissolved in the oxide, which could move that first error by 0.1 eV (6%) either way. Those are all in Si, SiGe, SiC or SiO₂, and no other material's, passivant's or step's energy was checked. In 162 cases drawn at random, a wider search from another seed found a top over 0.1 eV lower in r²SCAN for 11, by up to 1.05 eV (65% of its barrier). In 124 cases, VASP's r²SCAN barrier on the same structures differed by 0.01 eV on average (0.9%).", "notes": ["In HSE06 the path passes a well of at least 0.40 eV, so it is more than one step, and only one of its tops was climbed.", "In r²SCAN the path passes a well of at least 0.70 eV, so it is more than one step, and only one of its tops was climbed."], "conventions": "The reaction energy is the end's less the start's. Each is this route's own local minimum, with the reactants or the products side by side, and their lowest form can lie well under it. Atoms keep their numbers in the clean stack, but for added ones and the site's own H, which follow those, and z runs across the layers. Each near atom is given in one periodic image, so a bond may cross the cell's edge. An IAO charge is an atom's charge in our DFT code's intrinsic atomic orbitals.", "bonds_in_HSE06": {"broken": ["Al8–O116", "O64–Si149", "H236–H237"], "formed": ["O64–H237", "Si149–H236"]}, "barrier_eV": {"HSE06": 2.96, "HISS": 3.15, "r²SCAN": 3.02, "r²SCAN+rVV10": 3.03, "RPBE": 2.71}, "reverse_barrier_eV": {"HSE06": 2.24, "HISS": 2.37, "r²SCAN": 2.19, "r²SCAN+rVV10": 2.18, "RPBE": 2.09}, "reaction_energy_eV": {"HSE06": 0.72, "HISS": 0.79, "r²SCAN": 0.83, "r²SCAN+rVV10": 0.85, "RPBE": 0.62}, "eV over the neutral site alone and H₂ in the gas": {"start": {"HSE06": 0.14, "HISS": 0.1, "r²SCAN": 0.05, "r²SCAN+rVV10": -0.05, "RPBE": 0.39}, "top": {"HSE06": 3.1, "HISS": 3.25, "r²SCAN": 3.08, "r²SCAN+rVV10": 2.98, "RPBE": 3.1}, "end": {"HSE06": 0.86, "HISS": 0.88, "r²SCAN": 0.88, "r²SCAN+rVV10": 0.8, "RPBE": 1.01}}, "agreement_of_the_functionals": {"spread_of_the_barrier": "0.44 eV, or 15% of HSE06's barrier", "all_give_the_reaction_energy_one_sign": true}, "paths": {"HSE06": {"distance_along_it_angstrom": [0.0, 2.2, 3.98, 4.64, 6.61, 8.63, 10.79], "uncorrected_energy_eV": [0.0, 2.96, 2.37, 2.62, 2.77, 1.42, 0.72], "lengths_angstrom": {"Al8–O116": [2.12, 2.24, 2.32, 2.32, 2.24, 2.24, 2.52], "O64–Si149": [1.69, 2.04, 2.95, 2.8, 1.98, 2.8, 3.1], "O64–H237": [2.76, 1.06, 0.96, 0.97, 0.98, 0.97, 0.98], "Si149–H236": [2.87, 1.61, 1.47, 1.5, 1.5, 1.46, 1.46], "H236–H237": [0.74, 1.26, 1.54, 1.41, 2.22, 3.9, 3.73]}}, "r²SCAN": {"distance_along_it_angstrom": [0.0, 1.35, 2.8, 4.72, 7.32, 9.41, 11.58], "uncorrected_energy_eV": [0.0, 0.3, 3.02, 2.24, 2.94, 1.68, 0.83], "lengths_angstrom": {"Al8–O116": [2.13, 2.13, 2.32, 2.32, 2.25, 2.25, 2.52], "O64–Si149": [1.69, 1.7, 2.28, 3.03, 2.0, 2.75, 3.11], "O64–H237": [2.7, 2.14, 1.11, 0.96, 0.98, 0.97, 0.98], "Si149–H236": [2.85, 2.46, 1.62, 1.47, 1.51, 1.46, 1.46], "H236–H237": [0.74, 0.74, 1.1, 1.81, 2.06, 3.64, 3.74]}}}, "hydrogen's_vibrations_in_r²SCAN": {"moving_atoms_with_all_others_held": ["H236", "H237"], "harmonic_modes_per_cm": {"start": [190, 288, 334, 466, 517, 4388], "top": [512, 929, 1233, 1321, 1589, 1874], "end": [613, 763, 940, 1174, 2312, 3354], "H₂ in the gas": [4437]}, "note": "The top's unstable mode needs atoms that are held here, so it isn't among these, and the top's zero-point term keeps a mode too many.", "zero_point_energy_to_add_eV": {"barrier": {"H": 0.079, "D": 0.056}, "top_over_H₂_in_the_gas": {"H": 0.19, "D": 0.13}, "reverse_barrier": {"H": -0.105, "D": -0.074}, "reaction_energy": {"H": 0.184, "D": 0.13}}}, "rates": {"about": "Estimates as (kT/h) exp(−barrier/kT), with any zero-point term above, and with no entropy or tunnelling. They are for atoms that already lie as at that end, so the supply of a reactant isn't in them. A barrier under 0.15 eV has none, nor has a path with no top between its ends, or an end that is held or that lies over a dip. The isotope ratio is from the harmonic partition functions of the modes above. An error of 0.1 eV is a factor of 18 at 125 °C, and of 6 at 400 °C.", "forward at 125 °C": {"log10_per_second": {"HSE06": -25.5, "HISS": -28.0, "r²SCAN": -26.3, "r²SCAN+rVV10": -26.4, "RPBE": -22.4}, "spread_in_decades": 5.6, "rate_over_that_with_D_for_every_moving_H": 1.0}, "forward at 400 °C": {"log10_per_second": {"HSE06": -9.6, "HISS": -11.0, "r²SCAN": -10.1, "r²SCAN+rVV10": -10.1, "RPBE": -7.7}, "spread_in_decades": 3.3, "rate_over_that_with_D_for_every_moving_H": 1.2}, "reverse at 125 °C": {"log10_per_second": {"HSE06": -14.1, "HISS": -15.8, "r²SCAN": -13.5, "r²SCAN+rVV10": -13.3, "RPBE": -12.2}, "spread_in_decades": 3.6, "rate_over_that_with_D_for_every_moving_H": 2.5}, "reverse at 400 °C": {"log10_per_second": {"HSE06": -2.8, "HISS": -3.8, "r²SCAN": -2.5, "r²SCAN+rVV10": -2.4, "RPBE": -1.7}, "spread_in_decades": 2.1, "rate_over_that_with_D_for_every_moving_H": 1.7}}, "electrons_in_HSE06": {"gap of amorphous Al₂O₃, eV": 5.44, "start": {"iao_charges": {"H236": 0.01, "H237": 0.01, "O64": -0.89, "Si149": 1.81}}, "top": {"iao_charges": {"H236": -0.23, "H237": 0.36, "O64": -0.78, "Si149": 1.62}, "localised orbitals over the valence edge of amorphous Al₂O₃": [{"eV": 0.44, "spin": "both", "filling": 1.0, "largest_shares": {"H236": 0.35, "O196": 0.19, "O85": 0.14, "O64": 0.08}}]}, "end": {"iao_charges": {"H236": -0.13, "H237": 0.41, "O64": -0.79, "Si149": 1.52}}}, "ends_in_HSE06": {"start": [{"atom": "H236", "bonds_angstrom": {"H237": 0.745}}, {"atom": "H237", "bonds_angstrom": {"H236": 0.745}}, {"atom": "O64", "bonds_angstrom": {"Si149": 1.687, "Al11": 1.804, "Al31": 1.823}, "bond_angles_degrees": [110.0, 117.1, 130.7]}, {"atom": "Si149", "bonds_angstrom": {"O196": 1.56, "O85": 1.598, "O207": 1.621, "O64": 1.687}, "bond_angles_degrees": [104.9, 105.1, 108.0, 108.2, 109.7, 120.0]}], "end": [{"atom": "H236", "bonds_angstrom": {"Si149": 1.456}}, {"atom": "H237", "bonds_angstrom": {"O64": 0.978}}, {"atom": "O64", "bonds_angstrom": {"H237": 0.978, "Al11": 1.774, "Al31": 1.783}, "bond_angles_degrees": [101.9, 116.2, 140.7]}, {"atom": "Si149", "bonds_angstrom": {"H236": 1.456, "O196": 1.598, "O85": 1.65, "O207": 1.661}, "bond_angles_degrees": [101.6, 104.1, 105.4, 109.0, 115.7, 119.9]}]}, "near_atoms_in_HSE06_angstrom": {"start": {"H237": [-0.83, 0.68, 1.25], "O64": [0.51, -0.74, -0.7], "H236": [-0.31, 0.91, 1.73], "Si149": [1.54, -0.96, 0.61], "Al31": [1.03, 0.45, -1.98], "Al11": [-0.71, -2.07, -0.76], "O213": [1.02, 1.92, -1.03], "O57": [-2.07, -1.66, 0.18], "O85": [0.63, -1.58, 1.76], "O196": [2.31, 0.37, 0.85], "O128": [-2.91, 0.97, -0.16], "O207": [2.61, -2.08, 0.11], "Al50": [0.17, 3.29, -0.18], "Al39": [2.62, 1.89, 0.11], "O60": [-0.93, -1.97, -2.54], "O122": [1.68, 3.03, 1.08], "O118": [0.36, -3.49, -0.83], "O58": [2.6, -0.19, -2.48], "Si132": [-2.78, 2.52, 0.18], "O56": [0.29, 0.58, -3.64], "O65": [-2.33, 2.76, 1.71], "Si150": [0.26, -2.96, 2.56], "O107": [0.75, 2.28, 3.47], "Al8": [2.32, -3.6, -0.88], "Al4": [4.46, -1.96, 0.22], "O171": [4.62, -1.17, 1.78], "O103": [1.68, -3.63, 3.05], "Si131": [-5.31, -0.52, 2.79], "O116": [2.85, -5.31, -2.02], "O222": [-5.37, -1.21, 4.25]}, "top, those over 0.1 Å from the start": {"H237": [0.0, 0.0, 0.0], "O64": [0.32, -0.65, -0.77], "H236": [0.41, 0.34, 1.14], "Si149": [1.53, -0.78, 0.86], "Al11": [-0.78, -2.14, -0.79], "O85": [0.82, -1.64, 2.01], "O196": [2.66, 0.32, 0.61], "O207": [2.47, -2.0, 0.15], "Al39": [2.7, 1.93, 0.06], "O65": [-2.24, 2.7, 1.7], "Si150": [0.3, -3.03, 2.68], "Al8": [2.26, -3.51, -0.83], "Al4": [4.35, -1.87, 0.23], "O103": [1.67, -3.77, 3.2]}, "end, those over 0.1 Å from the start": {"H237": [0.58, -0.08, -0.01], "O64": [0.25, -0.47, -0.84], "H236": [2.6, -1.14, 2.95], "Si149": [2.08, -1.1, 1.59], "Al31": [1.06, 0.54, -2.07], "Al11": [-0.65, -1.99, -0.69], "O85": [0.54, -1.68, 1.69], "O196": [2.04, 0.35, 0.91], "O207": [2.73, -2.08, 0.42], "O118": [0.41, -3.41, -0.74], "O65": [-2.18, 2.64, 1.72], "Si150": [0.16, -3.02, 2.56], "Al8": [2.31, -3.48, -0.71], "O171": [4.71, -1.05, 1.72], "O116": [2.91, -5.49, -2.11]}}, "run_times": ["r²SCAN relaxation in our DFT code (235 atoms): 40 s on 16 vCPUs (AMD EPYC).", "r²SCAN single point with a search for lower states in our DFT code, 4 runs (235 to 237 atoms): 67 to 251 s each on 16 vCPUs (AMD EPYC, Intel Xeon, Intel Xeon 6975P-C).", "sketches of the reaction's routes from a model of springs: 4 s on 2 vCPUs (AMD EPYC).", "searches for saddles and their ends with a learned potential, and not DFT (237 atoms): 57 s on one shared H100.", "r²SCAN single point in our DFT code, 2 runs (237 atoms): 55 to 66 s each on 16 vCPUs (Intel Xeon).", "r²SCAN relaxation of a reaction's end in our DFT code, 2 runs (237 atoms): 69 to 103 s each on 16 vCPUs (Intel Xeon, Intel Xeon 6975P-C).", "r²SCAN elastic band in our DFT code (237 atoms): 1,169 s on 16 vCPUs (AMD EPYC).", "HSE06 relaxation in our DFT code (235 atoms): 16 s on one H200.", "HSE06 single point with a search for lower states in our DFT code (235 atoms): 25 s on one H200.", "HSE06 relaxation of a reaction's end in our DFT code, 2 runs (237 atoms): 137 to 544 s each on 16 vCPUs (AMD EPYC, Intel Xeon).", "HSE06 elastic band in our DFT code (237 atoms): 5,747 s on 16 vCPUs (Intel Xeon).", "HSE06 single point with a search for lower states in our DFT code, 3 runs (237 atoms): 702 to 1,020 s each on 16 vCPUs (AMD EPYC, Intel Xeon).", "HISS single point with a search for lower states in our DFT code, 3 runs (237 atoms): 1,005 to 1,915 s each on 16 vCPUs (Intel Xeon).", "HISS single point with a search for lower states in our DFT code (235 atoms): 36 s on one H200.", "RPBE single point with a search for lower states in our DFT code, 4 runs (235 to 237 atoms): 74 to 105 s each on 16 vCPUs (Intel Xeon).", "r²SCAN+rVV10 single point with a search for lower states in our DFT code, 4 runs (235 to 237 atoms): 64 to 247 s each on 16 vCPUs (AMD EPYC, Intel Xeon).", "r²SCAN displacements of hydrogen in our DFT code, 3 runs (237 atoms): 164 to 594 s each on 16 vCPUs (AMD EPYC, Intel Xeon)."]}